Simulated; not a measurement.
{"formula": "Bi3O4Cl", "space_group": "P4/mmm", "property": "band gap", "method": {"name": "HSE06, without phonons or spin–orbit coupling, but for the values that name the coupling", "program": "dft", "known_error": "In our tests on 150 semiconductors to which it gave 1 to 4 eV, HSE06 missed the measured gap by 0.3 eV on average, and was up to about 1 eV too narrow in ionic ones."}, "notes": ["The change that spin–orbit coupling makes to the gap is from HSE06 made self-consistent with it.", "In our tests on 16 gaps under 4 eV, HSE06 with the coupling was 0.2 eV narrower than measured on average, and it can be 1 eV narrower in an ionic crystal."], "structure": {"cell": {"a": 3.921, "c": 9.111}, "sites": [["Bi", "1a", 0, 0, 0], ["Bi", "2h", 0.5, 0.5, 0.2824], ["O", "4i", 0, 0.5, 0.1636], ["Cl", "1b", 0, 0, 0.5]], "relaxed_in": "r²SCAN", "starting_structure": "a calculated one from the Alexandria database"}, "values": {"band_gap_eV": 1.96, "gap_type": "indirect", "valence_top_at": "R", "conduction_bottom_at": "Γ", "least_direct_gap_eV": 2.54, "least_direct_gap_at": "Γ", "band_gap_with_spin_orbit_eV": 1.82, "least_direct_gap_with_spin_orbit_eV": 2.37}, "measured": ["Measured on Bi3ClO4 (C2/c): band gap 3.16 eV (powder, optical absorption edge).", "Measured on Bi3O4Cl (phase not stated): optical gap 2.79 eV (powder)."], "ground_state": {"method": "r²SCAN", "program": "dft", "energy_above_hull_meV_per_atom": 4, "band_gap_eV": 1.32, "band_gap_with_spin_orbit_eV": 1.17, "magnetic_order": "none"}, "run_times": {"this_property": ["HSE06 single point with band energies (8 atoms, 147 k-points, bands at 3 k-points): 20 s on 16 vCPUs (Intel Xeon).", "HSE06 single point (8 atoms, 36 k-points): 6 s on 16 vCPUs (Intel Xeon).", "HSE06+SOC single point (8 atoms, 36 k-points): 32 s on 16 vCPUs (Intel Xeon).", "Together these used 15 vCPU-minutes."]}}